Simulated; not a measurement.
{"film": "amorphous In–Ga–Sn oxide (In:Ga:Sn = 4:1:1)", "defect": "an oxygen vacancy", "series": "Oxygen vacancies in amorphous In–Ga–Sn oxide (In:Ga:Sn = 4:1:1), from site to site", "method": "Plane-wave PAW DFT in our DFT code, at the one k-point (¼, ¼, ¼) and at the film's own fixed lattice. r²SCAN found the structures, with the middle of a smooth cutoff at 330 eV in the searches and then at 540 eV. HSE06, DD-PBE0 and HISS are single points at those structures, at 510 eV. DD-PBE0 has 1/ε∞ = 0.254 of exact exchange, by the film's calculated ε∞, and HISS is a double range-separated hybrid. An even number of electrons was relaxed without spin, and then tested for a lower magnetic state in r²SCAN, but in the hybrids only at saddles with a narrow gap. \"HSE06, relaxed\" is no single point, but has each structure converged again in HSE06. At each charge DFT relaxed starting structures about the site, and for a full shell that stayed there a learned potential proposed more. The lowest form at the site was taken, which needn't be the lowest in the cell. Where hops were searched, it then settled, step by step, into any lower minimum that it reaches with its electrons kept, either over less than 0.2 eV or, if that minimum is no hop away, by a way no higher than its lowest hop. Values are for the settled form unless they say otherwise. A vacancy lies at that O site of the perfect film which is left over when all O are matched to those by the least movement, so it can move while trapped electrons stay on some of the same metals. An ionised one often settles at another site, and its main level then includes that move. Annealing, which wasn't done, would let an ionised one find lower sites and the glass close up further about it, and so raise its levels. Where no other start held two electrons, some moved metals or an O by 1 to 3 Å to make room for them, and how fast such a form arises is unknown. A formation energy has the Fermi level at the conduction edge, counts O from ½O₂ and H from ½H₂ at rest, and has Kumagai and Oba's correction for a charge's images. A level (q/q′) is the Fermi level at which those charges tie. Levels are counted from the same method's conduction edge in the perfect cell, with its atoms at rest, so a negative one is in the gap and a positive one in the band. That edge is at Γ, from a 2×2×2 mesh. Electrons that spread over more than a quarter of the atoms are the band's, and give no value. Atoms' shares and charges, lengths and harmonic wavenumbers are r²SCAN's. A free energy adds the ideal gas and three modes for each atom that comes or goes, and no other change in the film's vibrations or edges. To see whether the glass itself had relaxed, each full shell's form was undone, with any missing O put back in the best of up to 25 holes. A form one hop away wasn't, and may include such a gain. It's the end of one of the lowest few hops, and others may end lower. A metal counts as bonded to O and to H within 2.65 and 2.45 Å for In, 2.35 and 2.2 Å for Ga and 2.6 and 2.35 Å for Sn. A bond to O is broken or made if it passes that by 0.15 Å on both sides. Coordinates are in Å from the O, the vacant site, the H or the middle of two H.", "film's_making": "The film is modelled by 6 cubic and periodic cells of 155 atoms, with no surface and no hydrogen of their own. They're fully oxidised (In at +3, Ga at +3, Sn at +4), so no cation dopes them, and they have no carriers. A learned potential cooled each from a melt, at 30 K/ps from 1,900 to 700 K, at no pressure. Its cations began mixed at random, and cells so small can't show whether they would separate. r²SCAN relaxed the cells to zero pressure, though a cube keeps a shear stress, mostly of 1 to 2 GPa, and aged them: it put a vacancy (neutral, and +2) or a proton at each O, or a hydride beside each metal atom, relaxed, undid that and relaxed again, and kept forms that were over 0.04 eV lower with no O–O or metal–metal bond. A wider search can still find lower ones. A sputtered or ALD film isn't made so, and its structure may differ.", "known_errors": "A random sample of defects was repeated, across some tens of amorphous oxides of In or Sn with various other cations. At the same structures, 34 r²SCAN levels differed in VASP by 0.03 eV, and 70 formation energies by 0.05 (root mean squares; 2 and 4% of the gap). From each method's conduction edge, 136 levels lay on average 0.53 eV higher in r²SCAN than in the RPA with G₀W₀'s edge, and 0.38 higher in HSE06 (20 and 14% of G₀W₀'s gap). DD-PBE0's and HISS's differed from the RPA's by 2 and 4% of it (root mean squares), though their gaps are 19 and 23% wider. None of those was a one-electron level, or that of a hydroxyl's own search. The following tests are of the same methods in amorphous In–Ga–Zn oxides, and not in this film. At 34 sites r²SCAN's search was repeated with twice the effort and another seed. Of their 60 forms, 49 kept their energy within 0.05 eV. Seven came out lower, by up to 0.4 eV (about 30% of r²SCAN's gap), and four higher, by up to 0.75. Forms in five compositions were relaxed again in cells eight times as large, in r²SCAN at the lower cutoff and with no new search. Some bare vacancies then gave their electrons to the band, and fell by 0.4 to 1.5 eV (30% of r²SCAN's gap or more), so the small cell can hold forms that a film wouldn't. They were all three neutral ones whose filled level lay within 0.3 eV of the conduction edge, three of 13 from there to 0.7, and seven of nine at +1 within 0.6, but none of 13 deeper forms. With electrons kept at the defect, 39 levels moved by 0.05 eV (root mean square; 4% of that gap), and 81 formation energies by 0.06, but 20 others, in which more than five atoms move over 0.5 Å, by 0.18 (15%). Where the ionised vacancy barely stays at its site, how far it settles depends on the search. ", "lab_check": "Nothing that this method gives for defects in this film has been checked against measurements. Against six measured amorphous oxides with Sn or Mg, HSE06's gaps were on average 31% too narrow, and HISS's and DD-PBE0's 12 and 15% off (root mean squares). What follows is of the same method in oxides of In, Ga and Zn alone. We found no measured thermodynamic level or formation energy of this defect in an amorphous film, so those and their trends with composition are unchecked. In crystalline ZnO, each method makes the vacancy deep, with no stable +1 charge, as is observed. Its filled level's depth there was 32% (1.0 eV) less than its absorption peak's energy in HSE06, which misses our bar of 0.8 eV, and 9 to 11% less in DD-PBE0 and HISS. With no bar set, 53 neutral vacancies' filled levels in amorphous InGaZnO₄ were compared with the mean optical depths of states in two sorts of transistor, which were put down to vacancies only by comparison with DFT. On average HSE06's were 17 and 31% too shallow, DD-PBE0's 36 and 13% too deep, and HISS's within 15%. HSE06's gap of amorphous InGaZnO₄ is 21% under measured ones, and DD-PBE0's and HISS's are 8 to 9% over.", "cell": {"atoms": "In40 Ga10 Sn10 O95", "side_Å": 12.5, "film's_density_g/cm³": 6.61}, "site": "cell 3, site 104 (In3Sn), an O that was chosen at random, apart from its cell's others", "that_O_in_the_perfect_film": {"its_metals_(and_how_many_O_each_has)": "In at 2.16 Å (6 O), In at 2.17 Å (6 O), Sn at 2.20 Å (6 O), In at 2.49 Å (5 O)", "Bader_charge_e": -1.29, "electron's_potential_energy_over_the_mean_at_O_eV": -0.03, "atoms_within_3.5_Å_xyz": "O 0.00 0.00 0.00; In -2.00 0.66 0.51; In 1.01 0.16 1.92; Sn -0.07 1.18 -1.85; In 1.05 -2.24 -0.28; O -0.65 -0.62 -2.55; O -0.31 1.91 2.04; O 1.87 0.67 -2.21; O -1.86 1.97 -1.23; O 0.01 -2.03 2.25; O 2.64 1.13 1.01; O -0.83 -2.91 -0.48; O 0.74 2.91 -0.86; O -2.65 -1.08 1.50; O 2.82 -1.45 -0.81; O -3.23 -0.28 -1.09; In -2.21 -1.98 -1.78"}, "cell's_gap_eV": {"r²SCAN": 1.24, "HSE06": 2.2, "DD-PBE0": 2.93, "HISS": 3.17, "HSE06, relaxed": 2.28}, "calculated_static_permittivity_in_the_correction": 15.8, "charges": [{"charge": "+2", "starting_structures": "29, of which 4 went to another place or bonding", "has_settled_at_another_O_site": {"its_metals_(and_how_many_O_each_has)": "Sn at 2.09 Å (7 O), In at 2.17 Å (5 O), In at 2.20 Å (6 O), In at 2.60 Å (6 O)", "Bader_charge_e": -1.3, "electron's_potential_energy_over_the_mean_at_O_eV": -0.13}, "from_the_chosen_site_Å": 2.81, "film's_change": {"furthest_move": "O by 2.29 Å", "move_over_0.5_Å": "1 O and 1 In", "bonds_broken": "2 In–O and 1 Sn–O", "bonds_made": "1 Sn–O"}, "atoms_within_3.5_Å_xyz": "O 0.51 -1.40 1.61; O 0.14 -1.35 -1.86; Sn -1.19 -0.19 2.00; O -2.34 -0.24 0.21; In 1.33 -2.02 -0.30; In 0.59 2.16 -1.42; In -1.92 -1.23 -1.62; O -1.45 2.12 -1.33; O -1.75 1.82 1.66; O 2.90 -0.82 -1.03; O 1.02 3.01 0.37; O 0.26 0.82 3.20; O 1.05 1.07 -3.04; O 2.89 0.20 1.94; Sn -2.99 1.82 -0.03", "formation_energy_eV": {"r²SCAN": 2.56, "HSE06": 2.45, "DD-PBE0": 3.11, "HISS": 3.39, "HSE06, relaxed": 2.6}, "of_which_the_images'_correction_in_r²SCAN_eV": 0.33, "a_lower_form_one_hop_away": {"hop": "the vacancy moves", "barrier_in_r²SCAN_eV": 0.47, "formation_energy_eV": {"r²SCAN": 1.62, "HSE06": 1.53, "DD-PBE0": 2.18, "HISS": 2.42, "HSE06, relaxed": 1.71}}, "formation_energy_at_the_chosen_site,_before_it_settles_eV": {"r²SCAN": 2.78, "HSE06": 2.71, "DD-PBE0": 3.37, "HISS": 3.73, "HSE06, relaxed": 2.86}}, {"charge": "+1", "starting_structures": "4, of which 4 gave electrons to the conduction band", "no_form": "r²SCAN found none here, and the hybrids weren't tried."}, {"charge": "0", "starting_structures": "35, of which 4 gave electrons to the conduction band", "trapped_electrons": {"of_the_highest_filled_level": "In with 4 O has 21% (and gains 0.65 e), In with 5 O has 14% (and gains 0.40 e)", "closest_of_those_metals": "In–In at 2.98 Å, against 3.36 in the perfect film"}, "film's_change": {"furthest_move": "O by 0.51 Å", "move_over_0.5_Å": "1 O", "bonds_broken": "1 In–O"}, "atoms_within_3.5_Å_xyz": "In -1.84 0.46 0.49; In 0.80 0.10 1.83; Sn -0.20 1.43 -2.08; O -0.81 -2.41 -0.36; O -0.72 -0.47 -2.48; O 2.48 1.11 1.01; O 1.70 0.74 -2.22; In 1.16 -2.62 -0.50; O -1.94 2.04 -1.27; O -0.07 2.15 2.25; O 0.68 2.94 -0.91; O 0.00 -2.10 2.36; O 2.70 -1.39 -0.92; O -2.78 -1.20 1.54; O -3.26 -0.24 -1.05; In -2.28 -1.95 -1.75", "trapped_electrons'_Kohn–Sham_level_eV": {"r²SCAN": -0.34, "HSE06": -0.82, "DD-PBE0": -1.49, "HISS": -1.32, "HSE06, relaxed": -1.01}, "formation_energy_eV": {"r²SCAN": 3.65, "HSE06": 3.25, "DD-PBE0": 3.28, "HISS": 3.55, "HSE06, relaxed": 3.27}}], "level_(+2/0)_from_the_conduction_edge_eV": {"r²SCAN": 0.55, "HSE06": 0.4, "DD-PBE0": 0.09, "HISS": 0.08, "HSE06, relaxed": 0.34}, "that_level_with_the_lower_forms_one_hop_away_eV": {"r²SCAN": 1.02, "HSE06": 0.86, "DD-PBE0": 0.55, "HISS": 0.57, "HSE06, relaxed": 0.78}, "stable_charge_at_the_conduction_edge,_before_any_hop": {"r²SCAN": "+2", "HSE06": "+2", "DD-PBE0": "+2", "HISS": "+2", "HSE06, relaxed": "+2"}, "those_methods_agree_on_it": true, "levels_with_every_charge_at_the_chosen_site_eV": {"(+2/0)": {"r²SCAN": 0.44, "HSE06": 0.27, "DD-PBE0": -0.05, "HISS": -0.09, "HSE06, relaxed": 0.21}}, "notes": ["At charge 0, r²SCAN's search found a way under 0.2 eV high on which it gives electrons to the conduction band."], "note_on_the_runs": "A run of rough relaxations has up to four, with the time of all and the steps of the longest.", "run_times": ["rough r²SCAN relaxations of a search, in our DFT code, 25 runs (154 to 155 atoms): 56 to 998 s each on 4 vCPUs (AMD EPYC, Intel Xeon).", "relaxations with a learned potential, and not DFT, 2 runs (154 atoms): 7 to 8 s each on one shared H100.", "r²SCAN relaxation and single point, in our DFT code, 4 runs (154 to 155 atoms): 149 to 823 s each on 8 vCPUs (AMD EPYC, Intel Xeon).", "single points in HSE06, DD-PBE0, HISS, with the search for lower states, in our DFT code, 4 runs (154 to 155 atoms): 39 to 66 s each on one H100.", "HSE06 relaxation and single point, in our DFT code, 4 runs (154 to 155 atoms): 21 to 29 s each on one H100.", "the molecule O₂ in each method, in our DFT code (2 atoms): 59 s on one H200.", "r²SCAN force constants by finite differences, in our DFT code (155 atoms): 359 s on 8 vCPUs (Intel Xeon).", "single points in r²SCAN, HSE06, DD-PBE0, HISS, with the search for lower states, in our DFT code (155 atoms): 107 s on one H100.", "single points in HSE06, with the search for lower states, in our DFT code (155 atoms): 37 s on one H100."]}